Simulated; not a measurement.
{"formula": "K3SmGa3B12S12I", "space_group": "P6_322", "property": "refractive index and optical absorption", "method": {"name": "r²SCAN by independent particles, moved to HSE06's gap, without excitons, local fields, phonons or spin–orbit coupling", "program": "our DFT code", "known_error": "We have no test with 4f electrons held in the core, and in our tests on 54 other crystals with direct gaps over 1.2 eV, it missed the refractive index measured below the gap by 3% on average."}, "notes": ["If p, d or f levels of I form a band edge, spin–orbit coupling mixes them, which can brighten a weak or forbidden transition, though not one that parity forbids, and can shrink the spread between polarisations. The 4f electrons of Sm are held in the core, so every transition from or to them is missing, and the real crystal can absorb light below these onsets.", "The onsets share the error of HSE06's gap. In our tests on six semiconductors with 4f electrons in the core, HSE06's gap was narrower than the measured one, mostly an edge of absorption, by 0.35 eV on average and by up to 0.6.", "The remaining notes are on the crystal's structure and ground state.", "Sm is calculated as trivalent, with its 4f electrons held in the core, so their moment and levels are left out. Its PAW file is pslibrary's, regenerated with an added f projector that was set by agreement with VASP.", "Sm's empty 4f level may really lie below the conduction band, and narrow the gap.", "The gap in r²SCAN is usually too narrow, unless a real 4f level lies inside it.", "The ground state's values with spin–orbit coupling are our DFT code's without it, plus the changes that VASP finds in r²SCAN, since our DFT code can't add it with our PAW files that hold 4f electrons in the core."], "structure": {"cell": {"a": 12.94, "c": 9.311}, "sites": [["K", "6g", 0.782, 0, 0], ["Sm", "2c", "1/3", "2/3", 0.25], ["Ga", "6g", 0.4601, 0, 0], ["B", "12i", 0.2047, 0.5365, 0.7842], ["B", "12i", 0.2527, 0.5889, 0.6064], ["S", "12i", 0.0671, 0.3936, 0.8212], ["S", "12i", 0.1589, 0.5072, 0.447], ["I", "2b", 0, 0, 0.25]], "relaxed_in": "r²SCAN", "starting_structure": "a measured one from the Crystallography Open Database"}, "values": {"refractive_index_at_long_wavelengths": 2.08, "electronic_permittivity": 4.31, "refractive_index_at_589_nm": 2.15, "refractive_index_at_589_nm_by_polarisation": {"across c": 2.13, "along c": 2.17}, "birefringence_at_long_wavelengths": 0.027, "birefringence_at_589_nm": 0.034, "abbe_number": 21, "onset_of_direct_absorption_at_1_per_μm_eV": 3.58, "onset_above_band_gap_eV": 0.14, "onset_of_direct_absorption_at_10_per_μm_eV": 4.81, "direct_absorption_at_589_nm_per_μm": 0, "efficiency_of_an_ideal_solar_cell_0.5_μm_thick_by_direct_absorption_percent": 1.1}, "ground_state": {"method": "r²SCAN", "program": "our DFT code", "energy_above_hull_meV_per_atom": 0, "magnetic_order_without_4f_moments": "none"}, "notes_on_the_results": {"notes": ["Every transition is moved up by 0.67 eV, which makes the least direct gap 3.45 eV, as in HSE06. That is also its band gap.", "The transition across r²SCAN's least direct gap, at Γ, is weak: its Kane energy 2|p|²/m is 0.41 eV, as a mean over polarisations (0.00 across c and 1.2 along c). The first transition at that point whose mean Kane energy is 1 eV or more lies 0.67 eV higher.", "Some polarisation reaches 1 per μm at 3.47 eV, and at 3.66 eV all of them do, a spread of 0.19 eV. By axis, it is first reached at 3.66 eV across c and 3.47 eV along c.", "Up to 10 eV, the mean ε₂, smoothed by 0.1 eV, has peaks of 0.63 at 4.2 eV, 6.5 at 6.8 eV and 7.1 at 8.4 eV."]}, "run_times": {"this_property": ["Our DFT code, HSE06 single point with band energies (64 atoms, 2×2×2 k-mesh, bands at 3 k-points): 14 min on 32 vCPUs (AMD EPYC).", "Our DFT code, r²SCAN single point with independent-particle optics, 2 runs (64 atoms, 3×3×3 k-mesh): 62 s (1 k-point for the optics, 127 empty bands) and 19 min (264 empty bands, k·p interpolation between the k-points) on 16 vCPUs (AMD EPYC).", "Together these used 13 vCPU-hours."]}}